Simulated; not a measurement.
{"formula": "Ba3Au2Ga2", "space_group": "Immm", "property": "plasma frequency and Fermi velocity", "method": {"name": "r²SCAN", "program": "The DFT code and BoltzTraP2 26.3.1", "known_error": "In our tests on 28 metals, its plasma frequencies missed the measured ones by 13% in the median and were mostly too high, most of all in the magnets Fe and FeSn, at 1.7 and 2.6 times the measured."}, "notes": ["BoltzTraP2 interpolated the bands from 433 irreducible k-points. The sums over the Fermi surface are at 300 K, without spin–orbit coupling. The plasma frequency is Drude's, unscreened. All electrons are taken to have one mean free path λ, which isn't calculated. Correlations that make electrons heavier are left out."], "values": {"plasma_frequency_eV": 2.94, "rms_fermi_velocity_1e5_m_per_s": 4.4, "resistivity_times_mean_free_path_1e-16_ohm_m2": 27.0, "lowest_plasma_frequency_eV": 2.52, "highest_plasma_frequency_eV": 3.61, "resistivity_times_mean_free_path_along_best_axis_1e-16_ohm_m2": 19.4, "resistivity_times_mean_free_path_along_worst_axis_1e-16_ohm_m2": 34.6}, "structure": {"cell": {"a": 4.697, "b": 4.932, "c": 19.165}, "sites": [["Ba", "2a", 0, 0, 0], ["Ba", "4j", 0.5, 0, 0.1836], ["Au", "4j", 0.5, 0, 0.3669], ["Ga", "4i", 0, 0, 0.4353]], "relaxed_in": "r²SCAN", "starting_structure": "a calculated one from the Alexandria database"}, "ground_state": {"method": "r²SCAN", "program": "dft", "energy_above_hull_meV_per_atom": 57, "magnetic_order": "none"}, "notes_on_the_results": {"notes": ["The plasma frequency is 3.61 eV along a, 2.55 along b and 2.52 along c, with a root mean square of 2.94. On their own k-mesh, these sums have 0.54 states per eV and atom at the Fermi level.", "The resistivity times λ is 19.4 × 10⁻¹⁶ Ω m² along a, 32.4 along b and 34.6 along c, with a harmonic mean of 27.0."]}, "run_times": {"this_property": ["r²SCAN single point with band energies (7 atoms, 200 k-points, bands at 73 k-points): 23 s on 4 vCPUs (AMD EPYC).", "r²SCAN single point with band energies, 4 runs (7 atoms, 200 k-points): from 14 s (bands at 192 k-points) to 19 s (bands at 320 k-points) on 16 vCPUs (AMD EPYC), summing to 66 s.", "BoltzTraP2, band interpolation and Boltzmann transport, 3 runs (7 atoms, 6 bands): from 3 s (73 irreducible k-points) to 4 s (433 irreducible k-points) on 4 vCPUs (AMD EPYC), summing to 11 s.", "Together these used 20 vCPU-minutes."]}}